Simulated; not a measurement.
{"formula": "Mn3PaSe6", "space_group": "R3", "property": "electric field gradients and quadrupole couplings", "method": {"name": "r²SCAN", "program": "dft", "known_error": "In our tests on 74 crystals, none a known magnet or with a U, 83 quadrupole couplings lay typically 10% from the measured ones, but small ones can be far off, and in four salts with nearly degenerate d orbitals Fe's Mössbauer splittings were mostly 1.6 to 3 times too large."}, "notes": ["The gradients are for atoms at rest. Vzz is the tensor's principal value of largest size. A coupling is the size of eQVzz/h, for the isotope's tabulated quadrupole moment Q (Stone, IAEA, INDC(NDS)-0833, 2021). A site's number counts its element's sites in the structure's order.", "Spin–orbit coupling is left out, which can move the gradients at and beside Pa. In our tests it moved some heavy elements' by next to nothing, and Bi's in Bi₂Se₃ by over half.", "The gradients are those of the magnetic state, whose order, uneven filling of the orbitals or slight distortion can give a site a gradient or an asymmetry that the structure's symmetry forbids. Where it makes a site's atoms differ, the largest is given. An NQR line leaves out the hyperfine field of that order, which would split it.", "The remaining notes are on the crystal's structure and ground state.", "Few compounds of Pa have been made, so a missing competing phase is likelier than usual.", "A partly filled 5f shell has several states in r²SCAN, and a calculation can end in one that is up to 0.1 eV per atom above the lowest, with another gap and another ranking of the magnetic orders.", "r²SCAN puts the filled 5f levels of protactinium too high and the empty ones too low, which can close a gap, and then makes its magnetic order unreliable.", "Without a U, r²SCAN can turn an insulating sulfide or selenide with moments into a metal, as r²SCAN did GaV₄S₈ in our tests, though most such metals had no gap in HSE06 either.", "r²SCAN can give a metal moments that are too large, or that the real one lacks, and can choose the wrong order."], "caution": "Some of these results are doubtful; see the notes after them.", "values": {"sites": {"Mn1": {"Vzz_1e21_V_per_m2": -0.43, "asymmetry": 0.0, "Vzz_axis": "along c", "isotope": "55Mn", "quadrupole_coupling_size_MHz": 3.46, "highest_NQR_line_MHz": 1.04}, "Mn2": {"Vzz_1e21_V_per_m2": 0.31, "asymmetry": 0.0, "Vzz_axis": "along c", "isotope": "55Mn", "quadrupole_coupling_size_MHz": 2.47, "highest_NQR_line_MHz": 0.741}, "Mn3": {"Vzz_1e21_V_per_m2": -0.42, "asymmetry": 0.0, "Vzz_axis": "along c", "isotope": "55Mn", "quadrupole_coupling_size_MHz": 3.36, "highest_NQR_line_MHz": 1.01}, "Pa": {"Vzz_1e21_V_per_m2": null}, "Se1": {"Vzz_1e21_V_per_m2": -12.9, "asymmetry": 0.83}, "Se2": {"Vzz_1e21_V_per_m2": 12.4, "asymmetry": 0.69}}}, "structure": {"cell": {"a": 6.693, "c": 18.555}, "sites": [["Mn", "3a", 0, 0, 0], ["Mn", "3a", 0, 0, 0.187], ["Mn", "3a", 0, 0, 0.4984], ["Pa", "3a", 0, 0, 0.6842], ["Se", "9b", 0.0087, 0.6567, 0.2552], ["Se", "9b", 0.0173, 0.3655, 0.7602]], "relaxed_in": "r²SCAN", "starting_structure": "a calculated one from the Alexandria database"}, "ground_state": {"method": "r²SCAN", "program": "dft", "energy_above_hull_meV_per_atom": 66, "magnetic_order": "ferromagnetic", "kind_of_order_is_decided_in_this_method": false}, "notes_on_the_results": {"notes": ["In 10²¹ V/m², Vzz comes out as −6.25 (asymmetry 0.00) at Pa. That isn't given as a value, since the f shell may be partly filled, and this calculation can't be relied on for which of its orbitals are filled.", "By Löwdin's projections, Mn1's d orbitals hold 5.32 electrons, and dxy + dx²−y² − (dxz + dyz)/2 − dz² is −0.01, with z along the axis of Vzz; Mn2's d orbitals hold 5.32 electrons, and dxy + dx²−y² − (dxz + dyz)/2 − dz² is 0.00, with z along the axis of Vzz; Mn3's d orbitals hold 5.32 electrons, and dxy + dx²−y² − (dxz + dyz)/2 − dz² is 0.00, with z along the axis of Vzz. These counts move charge from anions to cations, so they compare only between sites with like neighbours, and to about 0.03 electron. A positive imbalance makes Vzz more positive, but uneven p orbitals, which aren't counted, often outweigh it.", "At Se1 and Se2, a coarser mesh of k-points may change the gradient by up to a quarter, or by 0.04 × 10²¹ V/m² where it is small.", "Where the asymmetry is near 1, Vzz's sign and axis say little.", "The remaining notes are on the crystal's structure and ground state.", "The ground state's moments on protactinium are the spins alone, without the orbital moments that spin–orbit coupling brings. The real moments on protactinium, and their order, may be quite different, or they may vanish.", "The magnetic order is undecided, since the lowest states are too close to rank with confidence."]}, "run_times": {"this_property": ["r²SCAN single point with electric field gradients, 2 runs (10 atoms, spin-polarised): 2.2 min (800 k-points) and 4.5 min (12×12×12 k-mesh) on 16 vCPUs (Intel Xeon).", "r²SCAN single point (10 atoms, 432 k-points, spin-polarised): 3.0 min on 16 vCPUs (Intel Xeon).", "Together these used 2.6 vCPU-hours."]}}